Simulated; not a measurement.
{"formula": "Hf5NbSi4", "space_group": "P4/m", "property": "electric field gradients and quadrupole couplings", "method": {"name": "r²SCAN", "program": "dft", "known_error": "In our tests on 74 crystals, 83 quadrupole couplings of various elements lay typically 10% from the measured ones, and within 25% four times in five, though small ones can be far off."}, "notes": ["Spin–orbit coupling is left out, which can move the gradients at and beside Hf. In our tests it moved some heavy elements' by next to nothing, and Bi's in Bi₂Se₃ by over half."], "caution": "Some of these results are doubtful; see the notes after them.", "structure": {"cell": {"a": 6.909, "c": 3.682}, "sites": [["Hf", "1a", 0, 0, 0], ["Hf", "4k", 0.179, 0.3298, 0.5], ["Nb", "1c", 0.5, 0.5, 0], ["Si", "4j", 0.1244, 0.6236, 0]], "relaxed_in": "r²SCAN", "starting_structure": "a calculated one, made by putting other elements into a structure from the Materials Project or the Crystallography Open Database and relaxing it with the learned potential PET-OMat"}, "values": {"sites": null}, "ground_state": {"method": "r²SCAN", "program": "dft", "energy_above_hull_meV_per_atom": 3, "magnetic_order": "none"}, "notes_on_the_results": {"notes": ["The gradients are for atoms at rest. Vzz is the tensor's principal value of largest size, in 10²¹ V/m², and η its asymmetry. C_Q is the size of eQVzz/h, for ⁹³Nb, which has spin 9/2 and Q = −320 mb (Stone, IAEA, INDC(NDS)-0833, 2021). A site's number counts its element's sites in the structure's order. None is given as a value, since a gradient at Nb didn't settle.", "The gradient at Nb didn't settle, since its Vzz of about +0.04 changes by 0.05 on a coarser mesh of k-points.", "Vzz at other sites: Hf1 +2.32, Hf2 −5.72, Si +1.88.", "At another element's site that isn't called unsure, a coarser mesh of k-points may change the gradient by up to a quarter, or by 0.04 × 10²¹ V/m² where it is small."]}, "run_times": {"this_property": ["r²SCAN single point with electric field gradients, 2 runs (10 atoms): 13 s (1,078 k-points) and 27 s (2,160 k-points) on 16 vCPUs (AMD EPYC)."]}}